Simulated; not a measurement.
{"formula": "La2MnPd9", "space_group": "P4/mmm", "property": "altermagnetism and spin splitting", "method": {"name": "r²SCAN", "program": "dft", "known_error": "Its classing of a given order agreed with a second analysis for all 137 antiferromagnets in our tests, so it is as sure as the calculated order and structure."}, "notes": ["These values belong to the calculated collinear order, which may well not be the real one, and another order would have others.", "In the calculated order, spins are opposed in half of the Mn–Mn pairs at 4.16 Å and in all at 5.88 Å. The real crystal's pattern can be another.", "The remaining notes are on the crystal's structure and ground state.", "r²SCAN can give a metal moments that are too large, or that the real one lacks, and can choose the wrong order."], "caution": "The crystal's structure or ground state is in some doubt; see the notes after the results.", "values": {"is_altermagnet": false, "largest_spin_moment_within_a_sphere_μB": 4.28}, "structure": {"cell": {"a": 4.158, "c": 12.056}, "sites": [["La", "2g", 0, 0, 0.3217], ["Mn", "1a", 0, 0, 0], ["Pd", "1c", 0.5, 0.5, 0], ["Pd", "2e", 0, 0.5, 0.5], ["Pd", "2h", 0.5, 0.5, 0.3263], ["Pd", "4i", 0, 0.5, 0.1486]], "relaxed_in": "r²SCAN", "starting_structure": "a calculated one from the Alexandria database"}, "ground_state": {"method": "r²SCAN", "program": "dft", "energy_above_hull_meV_per_atom": 31, "magnetic_order": "antiferromagnetic", "kind_of_order_is_decided_in_this_method": false}, "notes_on_the_results": {"notes": ["It isn't an altermagnet, since a translation takes one spin's atoms to the other's, which makes the two spins' bands the same at every k-point. None of the orders that were searched is one.", "The remaining notes are on the crystal's structure and ground state.", "The magnetic order is undecided, since the lowest states are too close to rank with confidence."]}}